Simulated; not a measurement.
{"step": "a step that breaks Zn23–O74 and O81–H274 and forms In14–O249 and O74–H274, which the search gave in place of O–H → H on another O, sought towards the channel's middle, in a cell of charge +1", "site": "one of the stack's own O atoms", "place": "1.0 Å into the amorphous InGaZn₄O₇ from interface 1, amorphous InGaZn₄O₇ under amorphous Al₂O₃", "stack": "amorphous Al₂O₃ on amorphous InGaZn₄O₇", "model": "The clean cell has 273 atoms and is 11.0 × 11.0 Å in the plane. It repeats 14 Å of amorphous InGaZn₄O₇ and 11 Å of amorphous Al₂O₃, with no vacuum. The periodic stack has 14 Å of amorphous InGaZn₄O₇ and 11 Å of amorphous Al₂O₃, with two abrupt interfaces and no hydrogen. Both glasses were melted and quenched together, with walls to keep their cations from mixing, on the learned potential NEP89, and then annealed on the learned potential PET-MAD, while a restraint kept the layers from polarising along the normal. This one was chosen from 10 that r²SCAN relaxed, by their energies, gaps, built-in fields and odd coordinations. r²SCAN aged it by keeping whichever of 490 local disturbances lowered it, and relaxed its atoms and its period at a fixed area. The disorder of so small a cell leaves a built-in field of about 0.6 V/nm in the amorphous Al₂O₃, in r²SCAN. It is one model of many possible local structures.", "method": "Plane-wave PAW DFT in our DFT code, with waves that fade out about a cutoff of 510 eV and end at 561, the one k-point (¼, ¼, ¼) and 0.01 eV of Gaussian smearing. A model of springs sketched routes for this step, with its possible partners and the sides from which they meet. PET-MAD and another learned potential followed those, and proposed 5 routes. The meta-GGA r²SCAN took a single point at each one's top, and relaxed the ends of each, with all atoms free in a fixed lattice. It ran a climbing-image nudged elastic band of five inner images on 1 of them. The screened hybrid HSE06 then relaxed that route's ends and band again. The values in the double range-separated hybrid HISS are single points on HSE06's structures. A charge's periodic images are removed by this study's own solution of Komsa and Pasquarello's model for layered dielectrics. A band edge is the bulk's in the same functional, lined up by the potential in its layer. Every functional's start, top and end were solved with a search for lower electronic states. This is one step at one site of one model, and another mechanism can be lower. The energies have no vibrations, tunnelling or temperature.", "known_errors": "Against 10 measured activation energies of H₂'s reaction with dangling bonds and of the H's loss, with zero-point terms, HSE06 was 0.35 eV off on average (16% of their size). That missed our marks, but beat predicting no change between like cases. The others' mean misses were: HISS 0.36 eV (17%), r²SCAN 0.39 eV (18%). At the Si and Ge of a channel, its barriers counted from H₂ in the gas were on average 0.33 eV too low (21%), and its energies to free an H atom 0.48 eV too high (18%). Some of the measured barriers count from H₂ dissolved in the oxide, which could move that first error by 0.1 eV (6%) either way. Those are all in Si, SiGe, SiC or SiO₂, and no other material's, passivant's or step's energy was checked. In 162 cases drawn at random, a wider search from another seed found a top over 0.1 eV lower in r²SCAN for 11, by up to 1.05 eV (65% of its barrier). In 124 cases, VASP's r²SCAN barrier on the same structures differed by 0.01 eV on average (0.9%).", "notes": ["The path was begun for the named step, so a more direct one between these ends can be much lower.", "In HSE06 and r²SCAN the step between the relaxed ends differs from its name, as O81–H274 also breaks and O248–H274 is parted at both ends.", "The two paths differ in whether In14–O249, Zn30–O271 and Zn40–O136 change, so some of the functionals' spread may come from that."], "conventions": "The reaction energy is the end's less the start's. Each is this route's own local minimum, with the reactants or the products side by side, and their lowest form can lie well under it. Atoms keep their numbers in the clean stack, but for added ones and the site's own H, which follow those, and z runs across the layers. Each near atom is given in one periodic image, so a bond may cross the cell's edge. An IAO charge is an atom's charge in our DFT code's intrinsic atomic orbitals. This thin cell's gap is wider than the bulk's, so it can hold a carrier on atoms that it would leave in a thick layer.", "bonds_in_HSE06": {"broken": ["Zn23–O74", "O81–H274"], "formed": ["In14–O249", "O74–H274"]}, "barrier_eV": {"HSE06": 0.75, "HISS": 0.86, "r²SCAN": 0.68}, "reverse_barrier_eV": {"HSE06": 0.06, "HISS": 0.08, "r²SCAN": 0.07}, "reaction_energy_eV": {"HSE06": 0.69, "HISS": 0.78, "r²SCAN": 0.61}, "agreement_of_the_functionals": {"spread_of_the_barrier": "0.18 eV, or 24% of HSE06's barrier", "all_give_the_reaction_energy_one_sign": true}, "paths": {"HSE06": {"distance_along_it_angstrom": [0.0, 0.43, 0.92, 1.4, 1.78, 2.25, 2.63], "uncorrected_energy_eV": [0.0, 0.03, 0.18, 0.37, 0.51, 0.75, 0.69], "lengths_angstrom": {"In14–O249": [2.8, 2.66, 2.56, 2.5, 2.48, 2.47, 2.47], "Zn23–O74": [2.14, 2.2, 2.39, 2.59, 2.7, 2.69, 2.77], "O74–H274": [2.63, 2.53, 2.27, 1.93, 1.66, 1.18, 1.02], "O81–H274": [0.98, 0.98, 0.97, 0.97, 1.0, 1.26, 1.57], "O248–H274": [1.78, 1.84, 2.06, 2.34, 2.55, 2.72, 2.76]}}, "r²SCAN": {"distance_along_it_angstrom": [0.0, 0.46, 0.9, 1.43, 1.84, 2.31, 2.74], "uncorrected_energy_eV": [0.0, 0.03, 0.15, 0.34, 0.48, 0.68, 0.61], "lengths_angstrom": {"Zn23–O74": [2.15, 2.21, 2.37, 2.6, 2.73, 2.71, 2.79], "Zn30–O271": [2.81, 2.71, 2.64, 2.58, 2.57, 2.46, 2.28], "Zn40–O136": [2.77, 2.64, 2.55, 2.47, 2.47, 2.39, 2.3], "O74–H274": [2.61, 2.51, 2.3, 1.95, 1.65, 1.19, 1.02], "O81–H274": [0.99, 0.98, 0.97, 0.98, 1.01, 1.25, 1.58], "O248–H274": [1.78, 1.85, 2.04, 2.33, 2.55, 2.71, 2.73]}}}, "hydrogen's_vibrations_in_r²SCAN": {"moving_atoms_with_all_others_held": ["H274"], "harmonic_modes_per_cm": {"start": [953, 1069, 3177], "top": ["669i", 1348, 1448], "end": [1060, 1264, 2541]}, "zero_point_energy_to_add_eV": {"barrier": {"H": -0.149, "D": -0.105}, "reverse_barrier": {"H": -0.128, "D": -0.091}, "reaction_energy": {"H": -0.021, "D": -0.015}}}, "rates": {"about": "Estimates as (kT/h) exp(−barrier/kT), with any zero-point term above, and with no entropy or tunnelling. They are for atoms that already lie as at that end, so the supply of a reactant isn't in them. A barrier under 0.15 eV has none, nor has a path with no top between its ends, or an end that is held or that lies over a dip. The isotope ratio is from the harmonic partition functions of the modes above. An error of 0.1 eV is a factor of 18 at 125 °C, and of 6 at 400 °C.", "forward at 125 °C": {"log10_per_second": {"HSE06": 5.3, "HISS": 3.9, "r²SCAN": 6.2}, "spread_in_decades": 2.3, "rate_over_that_with_D_for_every_moving_H": 3.8}, "forward at 400 °C": {"log10_per_second": {"HSE06": 8.6, "HISS": 7.8, "r²SCAN": 9.2}, "spread_in_decades": 1.4, "rate_over_that_with_D_for_every_moving_H": 2.3}}, "electrons_in_HSE06": {"gap of amorphous InGaZn₄O₇, eV": 2.47, "start": {"iao_charges": {"H274": 0.38, "O74": -1.14, "O248": -0.83}}, "top": {"iao_charges": {"H274": 0.34, "O74": -0.99, "O248": -0.84}}, "end": {"iao_charges": {"H274": 0.35, "O74": -0.93, "O248": -0.84}}}, "ends_in_HSE06": {"start": [{"atom": "H274", "bonds_angstrom": {"O81": 0.982}}, {"atom": "O74", "bonds_angstrom": {"Ga5": 1.835, "Zn46": 1.99, "Zn49": 2.016, "Zn23": 2.14}, "bond_angles_degrees": [85.0, 96.8, 105.7, 118.7, 119.5, 126.1]}, {"atom": "O248", "bonds_angstrom": {"Al185": 1.906, "Ga5": 1.973, "Ga4": 1.989}, "bond_angles_degrees": [106.8, 110.3, 136.2]}], "end": [{"atom": "H274", "bonds_angstrom": {"O74": 1.016}}, {"atom": "O74", "bonds_angstrom": {"H274": 1.016, "Ga5": 1.872, "Zn46": 2.089, "Zn49": 2.108}, "bond_angles_degrees": [93.5, 99.7, 110.8, 111.1, 120.6, 121.2]}, {"atom": "O248", "bonds_angstrom": {"Al185": 1.908, "Ga5": 1.922, "Ga4": 1.957}, "bond_angles_degrees": [109.3, 109.6, 139.6]}]}, "near_atoms_in_HSE06_angstrom": {"start": {"H274": [0.35, -0.28, 1.38], "O74": [-0.62, 0.8, -0.81], "O81": [0.83, -0.96, 0.86], "Zn23": [-0.64, -1.34, -0.75], "Ga10": [2.35, -0.18, 0.09], "Ga5": [-0.91, 1.93, 0.61], "O248": [-0.58, 0.93, 2.28], "Zn46": [0.69, 1.74, -1.98], "O140": [2.25, 1.46, -0.68], "Zn49": [-2.08, 0.6, -2.2], "O197": [-2.82, -0.28, 1.06], "Zn62": [1.58, -2.08, 2.43], "O111": [-2.48, -1.29, -1.85], "O259": [0.31, 3.32, 0.59], "Al185": [-2.16, -0.07, 2.65], "O77": [2.16, 2.03, 2.11], "O76": [-0.93, 0.85, -3.74], "O143": [-2.6, 2.61, 0.75], "Ga4": [0.83, 1.83, 3.35], "O114": [0.93, -0.95, 3.87], "In14": [2.07, -3.1, -1.7], "Zn34": [-1.98, 2.71, 3.33], "O203": [-3.03, 1.1, 3.51], "O215": [-0.13, 3.45, 3.56], "O249": [4.19, -4.48, -0.5]}, "top, those over 0.1 Å from the start": {"H274": [0.0, 0.0, 0.0], "O74": [-0.54, 0.83, -0.64], "O81": [0.68, -0.94, 0.48], "Zn23": [-0.62, -1.85, -0.9], "Ga10": [2.3, -0.22, -0.01], "Ga5": [-0.93, 2.03, 0.72], "O248": [-0.71, 1.09, 2.39], "Zn49": [-2.0, 0.51, -2.09], "Zn62": [1.38, -1.9, 2.23], "O111": [-2.4, -1.37, -1.8], "O76": [-0.82, 0.79, -3.62], "In14": [2.21, -3.21, -1.64], "O203": [-3.16, 1.09, 3.51], "O249": [4.07, -4.43, -0.56]}, "end, those over 0.1 Å from the start": {"H274": [-0.13, 0.15, -0.14], "O74": [-0.58, 0.9, -0.66], "O81": [0.7, -1.02, 0.48], "Zn23": [-0.59, -1.87, -0.86], "Ga10": [2.27, -0.24, -0.01], "Ga5": [-0.95, 2.08, 0.75], "O248": [-0.71, 1.1, 2.38], "Zn49": [-2.03, 0.5, -2.14], "Zn62": [1.36, -1.92, 2.2], "O111": [-2.38, -1.37, -1.79], "O76": [-0.8, 0.8, -3.61], "In14": [2.2, -3.21, -1.63], "Zn34": [-2.03, 2.68, 3.42], "O203": [-3.15, 1.09, 3.5], "O249": [4.06, -4.43, -0.57]}}, "run_times": ["r²SCAN relaxation in our DFT code (273 atoms): 41 s on 16 vCPUs (AMD EPYC).", "r²SCAN single point with a search for lower states in our DFT code, 4 runs (273 to 274 atoms): 156 to 193 s each on 16 vCPUs (AMD EPYC).", "sketches of the reaction's routes from a model of springs: 5 s on 2 vCPUs (AMD EPYC).", "searches for saddles and their ends with a learned potential, and not DFT (274 atoms): 14 s on one shared H100.", "r²SCAN single point in our DFT code, 5 runs (274 atoms): 58 to 83 s each on 16 vCPUs (AMD EPYC).", "r²SCAN relaxation of a reaction's end in our DFT code, 9 runs (274 atoms): 93 to 162 s each on 16 vCPUs (AMD EPYC).", "search of the reaction's routes with the learned potential PET-MAD (274 atoms): 645 s on 16 vCPUs (AMD EPYC).", "r²SCAN elastic band in our DFT code (274 atoms): 904 s on 16 vCPUs (AMD EPYC).", "HSE06 relaxation in our DFT code (273 atoms): 400 s on 16 vCPUs (AMD EPYC).", "HSE06 single point with a search for lower states in our DFT code (273 atoms): 607 s on 32 vCPUs (AMD EPYC).", "HSE06 relaxation of a reaction's end in our DFT code, 2 runs (274 atoms): 16 to 17 s each on one H200.", "HSE06 elastic band in our DFT code (274 atoms): 77 s on one H200.", "HSE06 single point with a search for lower states in our DFT code, 3 runs (274 atoms): 37 to 39 s each on one H200.", "HISS single point with a search for lower states in our DFT code, 3 runs (274 atoms): 52 to 64 s each on one H200.", "HISS single point with a search for lower states in our DFT code (273 atoms): 625 s on 32 vCPUs (AMD EPYC).", "r²SCAN displacements of hydrogen in our DFT code, 3 runs (274 atoms): 186 to 237 s each on 16 vCPUs (AMD EPYC)."]}